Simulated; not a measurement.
{"fragment": "H", "formula": "H", "covered_by": "B*, 42 in the cell, or 24.0 a nm²", "face": "Mo(110)", "about": "Part of a network of reactions for the thermal atomic layer deposition of Mo on itself. The slab was cut from the crystal at rev-vdW-DF2's lattice (a = 3.149 Å), and is 6.7 Å thick, with its lowest 50% of atoms held. In rev-vdW-DF2's tests of this slab with Cl, CO and an adatom, a finer k-mesh than the energies' moved an energy of adsorption by up to 0.03 eV (1.5%), a wider cell (where the site was the same) by 0.02 eV (0.8%), and more held layers by 0.02 eV (0.9%), where the percentages are of those energies' mean size. ", "method": "Plane-wave PAW DFT in our DFT code. rev-vdW-DF2 made the structures and vibrations, from starts that learned potentials proposed, and r²SCAN+rVV10, optB88-vdW and RPBE are single points on those structures. optB88-vdW is close kin to rev-vdW-DF2, so their agreement shows little. RPBE has no dispersion, so it binds large fragments too weakly, to the slab and to each other. A star marks what is adsorbed. Energies are electronic, with no zero-point energy unless they say so. PET-MAD ran with D3 dispersion. The slab is Mo100, with its lowest 50 atoms held, in a cell of 1.75 nm² by 25 Å, with a dipole correction. Its k-mesh is 2×2 shifted for structures and 3×3 for energies, which are extrapolated from a Gaussian smearing of 0.2 eV. Each energy had a search for lower electronic states. rev-vdW-DF2's also tested for a magnet, and the other methods have spin only where it found one. In a bond or a structure the slab's atoms are marked (s) and the layer's (l), and z is from the slab's highest atom under the layer alone. Atoms count as bonded within 1.22 times the sum of their covalent radii plus 0.1 Å, and hollows of different stacking aren't told apart. Wavenumbers are with the slab held still, so by the reduced mass the stretch of a bond to one of its atoms is too low, by up to about half where that atom is much the lighter. The layer is held still too, so the stretch of a heavy atom's bond to one of its light atoms can be several times too low. The layer serves as the surface. Its atoms stay near their places in the lowest arrangement found in which all touch the slab, and none of the slab's moves by over about 1.8 Å. Each energy is taken against that layer alone. Whatever the equation names is added to the whole layer. Whether such a layer would form, or last at a process's temperature, isn't tested here.", "the_layer_alone_in_rev-vdW-DF2": {"copies_by_their_bonds": {"B to 3 Mo": 34, "B to 4 Mo": 5, "B to 1 Mo": 3}, "contacts_of_bonding_length_between_copies": {"B–B": 69}}, "known_errors": ["Against 9 binding energies of H, O and small molecules on Ru, Rh and Ir, derived from measurements, the mean absolute error was 0.33 eV (29% of the mean size) in rev-vdW-DF2, 0.49 (43%) in r²SCAN+rVV10, 0.33 (29%) in optB88-vdW and 0.29 (25%) in RPBE. In rev-vdW-DF2, all of them were too strong. RPBE's error is mostly that of NH₃ and two alkanes, which it binds too weakly or not at all. In rev-vdW-DF2, 7 differences between them of over 0.2 eV (0.61 on average) were 25% off, and 100% had the right sign. So rev-vdW-DF2 missed our pass mark (0.2 eV and 25%, with differences under 50% off and 85% right in sign). Trends between faces are barely tested. No measured case had a halogen, a precursor or a large ligand, or was on Mo or a compound.", "That check is of clean faces. Among spectators only two values were checked, water's binding among O on Ru and CO's barrier to burning among O on Rh (with 0.44 of a layer, against the measured 0.5), and the mean absolute error was 0.18 eV (20% of the mean size) in rev-vdW-DF2, 0.33 (37%) in r²SCAN+rVV10, 0.18 (21%) in optB88-vdW and 0.27 (30%) in RPBE. These are too few for a pass.", "A lower arrangement may exist. A fragment that is no step's reactant has seldom had such a start.", "Of 161 random states and tops on covered faces, a search twice as long from another seed found one lower by over 0.1 eV for 29 (18%), by 1.12 eV at most, and only a higher one for 25. It found one for 1 of the 2 that had none.", "In 14 random cases with no spin in the narrower cells, VASP's r²SCAN+rVV10 gave the saddles' heights over their two ends within 0.008 eV of this program's on average (1.0% of their mean size), and 0.04 eV at worst."], "search": "The learned potential PET-MAD relaxed 32 starts. Another learned potential relaxed the lowest again, with more starts. DFT relaxed 4 of the proposed structures.", "reaction": "0.5 H2(g) → H*", "its_energy_eV": {"covered": {"rev-vdW-DF2": -0.76, "r²SCAN+rVV10": -0.75, "optB88-vdW": -0.8, "RPBE": -0.75, "range": "0.05 eV, 7% of their mean size (0.05 eV without RPBE)", "signs": "agree"}, "clean": {"rev-vdW-DF2": -0.7, "r²SCAN+rVV10": -0.81, "optB88-vdW": -0.67, "RPBE": -0.58}}, "rise_from_the_clean_face_eV": {"rev-vdW-DF2": -0.05, "r²SCAN+rVV10": 0.07, "optB88-vdW": -0.12, "RPBE": -0.17, "range": "0.24 eV, 234% of their mean size (0.19 eV without RPBE)", "signs": "differ"}, "in_rev-vdW-DF2": {"bonded": "H to 1 B", "bonded_on_the_clean_face": "H to 3 Mo", "bonds_to_the_slab_Å": {"H1–B(l)": [1.2]}, "bader_charge_e": -0.54, "work_function_eV": {"the_layer_alone": 5.47, "with_it": 5.58}, "wavenumbers_cm-1": "781 796 2458", "structure_Å": "H1 0.00 0.00 3.63; B(l) 0.02 0.00 2.44"}, "notes": ["Some of the clean face's values are from a cell of another width."], "run_times": ["a search for a fragment's layers with the learned potential PET-MAD (142 atoms): 2,885 s on 16 vCPUs (AMD EPYC).", "anneals by molecular dynamics, and relaxations with a learned potential, and not DFT (142 atoms): 61 s on one shared H100.", "relaxations with a learned potential, and not DFT, 2 runs (142 to 143 atoms): 2 to 4 s each on one shared H100.", "rev-vdW-DF2 relaxation of a slab in our DFT code, 9 runs (142 to 143 atoms): 203 to 486 s each on 16 vCPUs (AMD EPYC, AMD EPYC 9755, Intel Xeon).", "rev-vdW-DF2 single point on a slab in our DFT code, with a search for lower electronic states, 4 runs (142 to 143 atoms): 92 to 2,068 s each on 16 vCPUs (AMD EPYC, Intel Xeon).", "a search for a fragment's poses with the learned potential PET-MAD (143 atoms): 146 s on 16 vCPUs (Intel Xeon).", "r²SCAN+rVV10 single point on a slab in our DFT code, with a search for lower electronic states, 2 runs (142 to 143 atoms): 309 to 474 s each on 16 vCPUs (AMD EPYC, Intel Xeon).", "optB88-vdW single point on a slab in our DFT code, with a search for lower electronic states, 2 runs (142 to 143 atoms): 167 to 305 s each on 16 vCPUs (Intel Xeon).", "RPBE single point on a slab in our DFT code, with a search for lower electronic states, 2 runs (142 to 143 atoms): 256 to 357 s each on 16 vCPUs (Intel Xeon).", "rev-vdW-DF2 force constants of an adsorbate by finite differences in our DFT code (143 atoms): 331 s on 16 vCPUs (AMD EPYC)."]}